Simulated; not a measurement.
{"material": "amorphous SiO₂/largely crystalline HfO₂ with an oxide layer of 75% Dy and 25% Nb", "family": "dipole layers between amorphous silica and largely crystalline hafnia", "design": {"dopant": "Dy", "codopant": "Nb", "share": 25}, "added_cations_1e14_per_cm2": {"Dy": 5.44, "Nb": 1.81}, "method": "Learned potentials made this structure. NEP89 quenched the two films, and PET-MAD relaxed them, and then, with every mass set to 25 u, melted the middle of the stack at 5000 K, held it at 3200 K for 4.5 ps, cooled it to 1400 K in 9 ps and then to 100 K, and relaxed it. r²SCAN in our DFT code at 500 eV (PAW, Γ point, dipole correction) then relaxed it for up to 12 steps, towards 0.12 eV/Å. Atoms tagged 0 stayed where the potentials put them, and those tagged 2 moved as one body. The undoped stacks' and crystalline oxides' values were calculated beforehand in our DFT code, with the same PAW files. A threshold shift is the vacuum step of a blank, which is the same stack with a layer of HfO₂, less this stack's. The learned potential is poor for open 4f shells, so it melted Y in place of Dy, and only the DFT relaxation tells the two apart. There Dy is trivalent, with its 4f electrons held in the core, so their levels are left out of the gap.", "check_against_measurements": "This method missed its check: for six elements, differences between mean shifts were 0.32 V off, where 0.25 was allowed and predicting no change gives 0.44. That supports a large change's direction, and not its size. The other quantities are unchecked. Measured with Dy alone, in other stacks: about −0.25 V from a 1 nm cap, of which an unknown share reached the interface (Van Elshocht et al., Journal of Vacuum Science and Technology B 27, 209, 2009). No measured shift was compared for Nb.", "limits": "There is no silicon channel, gate metal or fixed charge, and the layer was put at the interface by hand. The potentials have no explicit long-range electrostatics. PET-MAD's energies favour large dipoles more than r²SCAN's do, so it probably exaggerates differences between layers. The slab's free faces can set its gap. The melt's height is fixed by an assumed volume for each oxide, which the added thickness mostly repeats.", "note": "This is one small glass. Its step scatters from glass to glass by 0.6 to 1.2 V, depending on the layer, so only the mean of many is a prediction. A state's shares are as our DFT code divides it among the atoms, and another division would give other shares.", "caution": "Some of these results are doubtful; see the notes after them.", "zero_of_the_shifts": "The blank only adds HfO₂ to HfO₂, which should shift nothing, yet its vacuum step lies 0.26 ± 0.05 V from that of the stack with no layer, for an unknown cause. So the zero of these shifts is unsure by about that much, and those from the blank were mostly more negative than the measured ones.", "threshold_shift_of_all_cells_V": {"mean": -0.32, "standard_error": 0.066, "cells": 128, "mean_from_the_stack_with_no_layer": -0.056}, "r2SCAN": {"vacuum_step_hafnia_less_silica_eV": -1.589, "slab_gap_eV": 3.241, "highest_filled_state_shares": {"O": 0.95, "Si": 0.03, "Hf": 0.0, "Dy": 0.02, "Nb": 0.0}, "lowest_empty_state_shares": {"O": 0.34, "Si": 0.01, "Hf": 0.03, "Dy": 0.01, "Nb": 0.62}, "threshold_shift_V": -0.252, "largest_force_left_eV_per_angstrom": 0.114, "dopants": {"Dy": {"effective_coordination_number": 5.09, "oxygen_bond_angstrom": 2.252, "share_of_its_oxygens_on_Si": 0.52, "share_of_its_oxygens_on_Hf": 0.52}, "Nb": {"effective_coordination_number": 3.9, "oxygen_bond_angstrom": 1.862, "share_of_its_oxygens_on_Si": 0.14, "share_of_its_oxygens_on_Hf": 0.57}}, "Si_O_Si_bridges": 41, "oxygens_on_one_Si": 14, "O_O_bonds": 0}, "structure_from_the_learned_potentials": {"cell_angstrom": [10.5, 10.5, 30.0], "elements": "O Si O Si O O Si Si O Si O Si O O O O Si O O O O Si Si O O O Si O O O O O Si O O O O Si O O O O Si O O Si Si Si O O O Si O O Si O O O O O O Si Si O O O O O Si Si Si Si O Hf O O Hf O O O Hf Hf O O O Hf O Hf O Hf O O Hf O O O O Hf O O O O O Hf Hf O O Hf Hf O O Hf Hf O Hf O O Hf O O O O O O O O Hf O Hf O Hf O O O O O O Hf O O O Hf Hf Hf O O O O Dy Nb O O O O O O O Dy O O Dy Dy O Nb Dy Dy", "tags": "0011100001111100010101111001100101010111011010111111001101100000000000111122222221121211112122221211111121212222222221211112222111221212111121111111111111111111111111", "positions_angstrom": [[10.264, 2.8, 5.76], [2.263, 7.018, 7.305], [5.429, 5.066, 12.704], [7.511, 0.905, 12.391], [3.636, 8.798, 10.657], [3.798, 2.827, 8.55], [10.419, 5.594, 7.8], [8.931, 3.667, 6.269], [3.517, 6.931, 6.302], [4.217, 9.651, 11.884], [5.871, 2.174, 9.757], [4.426, 2.901, 10.01], [8.92, 4.155, 12.363], [5.354, 10.197, 15.174], [2.628, 7.058, 8.885], [5.298, 7.05, 8.126], [6.586, 6.3, 8.718], [7.293, 10.05, 13.287], [7.691, 7.498, 8.783], [9.03, 6.454, 10.953], [1.378, 5.684, 7.122], [1.494, 9.839, 12.913], [6.106, 9.298, 14.093], [9.255, 2.531, 10.298], [0.74, 10.234, 11.524], [4.754, 1.205, 6.608], [3.985, 2.627, 6.945], [7.504, 0.438, 10.792], [3.63, 3.293, 17.088], [5.816, 10.239, 8.579], [1.142, 0.468, 6.391], [3.023, 10.448, 12.701], [9.658, 3.0, 8.83], [7.425, 5.527, 16.001], [2.437, 2.69, 6.397], [2.386, 4.222, 14.599], [10.167, 6.987, 8.577], [9.519, 5.703, 12.327], [4.578, 4.48, 10.15], [6.534, 2.076, 12.884], [7.506, 3.908, 5.483], [1.254, 7.918, 10.732], [6.126, 0.597, 9.958], [3.308, 9.922, 7.701], [0.718, 2.807, 12.167], [5.055, 7.336, 6.538], [0.52, 9.308, 10.21], [9.052, 7.438, 9.67], [6.241, 6.208, 10.343], [9.019, 1.477, 12.678], [9.457, 8.942, 10.087], [5.051, 5.536, 11.239], [1.452, 8.335, 6.797], [1.031, 9.946, 8.797], [2.77, 7.476, 10.398], [3.551, 2.41, 11.236], [5.306, 8.948, 6.315], [3.518, 6.404, 11.431], [5.008, 8.753, 12.972], [5.923, 6.235, 5.673], [10.247, 4.506, 8.983], [1.723, 9.815, 7.375], [6.281, 4.722, 6.244], [6.855, 5.044, 7.733], [4.933, 3.802, 6.316], [8.547, 2.899, 7.652], [9.44, 5.187, 6.579], [0.447, 2.175, 8.245], [0.943, 2.064, 6.676], [4.836, 10.209, 7.273], [3.66, 3.793, 15.509], [9.671, 2.749, 11.875], [7.697, 7.485, 17.41], [7.21, 9.117, 18.467], [0.634, 6.404, 24.454], [0.629, 8.846, 24.515], [9.384, 2.458, 24.092], [2.38, 6.453, 22.495], [4.13, 6.403, 24.452], [2.381, 1.206, 22.511], [2.38, 7.699, 24.084], [3.626, 3.994, 19.032], [9.598, 6.083, 18.781], [9.38, 9.178, 22.702], [8.481, 0.173, 18.181], [5.883, 2.458, 24.093], [5.748, 0.241, 18.635], [5.931, 1.381, 20.332], [6.174, 8.372, 19.962], [2.186, 6.646, 20.34], [5.878, 6.457, 22.494], [2.994, 7.142, 15.714], [0.633, 5.04, 22.977], [2.381, 3.924, 22.696], [7.632, 8.846, 24.517], [0.632, 3.602, 24.511], [7.565, 0.251, 20.903], [9.381, 7.702, 24.085], [3.003, 0.254, 18.57], [3.89, 7.701, 20.495], [7.584, 5.8, 20.456], [4.249, 2.494, 20.252], [6.874, 2.683, 19.186], [9.519, 7.047, 20.495], [4.131, 10.292, 22.993], [1.97, 2.858, 19.401], [9.384, 6.454, 22.498], [7.774, 5.491, 18.105], [7.632, 10.294, 22.995], [5.883, 3.928, 22.698], [7.633, 1.16, 24.47], [2.382, 2.456, 24.093], [0.631, 10.292, 22.994], [9.385, 3.924, 22.694], [7.635, 5.04, 22.974], [0.635, 1.159, 24.47], [4.129, 8.844, 24.513], [9.406, 0.351, 20.116], [4.133, 1.158, 24.469], [2.186, 5.349, 18.716], [5.17, 8.558, 17.558], [0.754, 7.9, 20.678], [8.93, 3.961, 17.61], [5.882, 9.182, 22.706], [7.635, 3.603, 24.508], [5.882, 1.21, 22.511], [5.881, 7.7, 24.084], [9.087, 9.237, 15.334], [8.132, 2.142, 17.671], [8.858, 8.76, 19.723], [4.131, 5.04, 22.976], [2.38, 9.178, 22.702], [4.204, 10.478, 20.862], [9.382, 1.205, 22.512], [0.562, 5.266, 20.886], [7.63, 6.405, 24.448], [4.806, 4.916, 15.402], [8.548, 7.177, 15.377], [6.705, 2.292, 16.267], [9.664, 2.129, 19.354], [4.131, 3.601, 24.509], [4.155, 9.196, 19.141], [2.518, 1.155, 20.285], [5.645, 6.51, 20.389], [5.645, 5.618, 18.469], [0.604, 5.714, 12.533], [4.231, 2.452, 14.75], [4.052, 5.172, 20.756], [5.385, 6.806, 16.325], [1.628, 7.832, 16.748], [8.846, 6.436, 13.619], [6.662, 7.941, 14.832], [0.95, 0.48, 13.984], [1.171, 9.672, 16.507], [1.532, 8.385, 13.534], [5.096, 0.212, 11.143], [0.053, 7.0, 16.226], [2.539, 2.311, 13.02], [2.366, 7.963, 18.457], [0.782, 0.155, 20.802], [6.408, 3.709, 14.209], [4.889, 1.15, 16.582], [9.691, 1.56, 16.217], [10.324, 0.053, 15.49], [2.285, 6.287, 13.542], [0.199, 4.088, 19.053]]}, "structure_after_r2SCAN": {"cell_angstrom": [10.5, 10.5, 30.0], "elements": "O Si O Si O O Si Si O Si O Si O O O O Si O O O O Si Si O O O Si O O O O O Si O O O O Si O O O O Si O O Si Si Si O O O Si O O Si O O O O O O Si Si O O O O O Si Si Si Si O Hf O O Hf O O O Hf Hf O O O Hf O Hf O Hf O O Hf O O O O Hf O O O O O Hf Hf O O Hf Hf O O Hf Hf O Hf O O Hf O O O O O O O O Hf O Hf O Hf O O O O O O Hf O O O Hf Hf Hf O O O O Dy Nb O O O O O O O Dy O O Dy Dy O Nb Dy Dy", "tags": "0011100001111100010101111001100101010111011010111111001101100000000000111122222221121211112122221211111121212222222221211112222111221212111121111111111111111111111111", "positions_angstrom": [[10.264, 2.8, 5.76], [2.263, 7.018, 7.305], [5.4, 5.13, 12.643], [7.563, 1.016, 12.273], [3.752, 8.876, 10.443], [3.798, 2.827, 8.55], [10.419, 5.594, 7.8], [8.931, 3.667, 6.269], [3.517, 6.931, 6.302], [4.26, 9.712, 11.712], [5.93, 2.259, 9.675], [4.478, 2.958, 9.972], [8.914, 4.209, 12.419], [5.255, 10.39, 14.847], [2.628, 7.058, 8.885], [5.298, 7.05, 8.126], [6.586, 6.3, 8.718], [7.29, 10.149, 13.111], [7.691, 7.498, 8.783], [9.001, 6.407, 10.888], [1.378, 5.684, 7.122], [1.505, 9.959, 12.869], [6.072, 9.431, 13.883], [9.214, 2.595, 10.305], [0.677, 10.3, 11.509], [4.754, 1.205, 6.608], [3.985, 2.627, 6.945], [7.585, 0.535, 10.677], [3.591, 3.439, 16.829], [5.816, 10.239, 8.579], [1.142, 0.468, 6.391], [3.034, 10.444, 12.517], [9.658, 3.0, 8.83], [7.356, 5.705, 15.769], [2.437, 2.69, 6.397], [2.378, 4.389, 14.387], [10.167, 6.987, 8.577], [9.494, 5.765, 12.3], [4.542, 4.55, 10.097], [6.636, 2.234, 12.715], [7.506, 3.908, 5.483], [1.366, 8.031, 10.806], [6.184, 0.678, 9.886], [3.308, 9.922, 7.701], [0.734, 2.975, 12.04], [5.055, 7.336, 6.538], [0.522, 9.341, 10.217], [9.047, 7.432, 9.653], [6.262, 6.225, 10.331], [9.092, 1.518, 12.667], [9.479, 8.913, 10.114], [5.042, 5.592, 11.186], [1.452, 8.335, 6.797], [1.031, 9.946, 8.797], [2.841, 7.57, 10.342], [3.623, 2.427, 11.183], [5.306, 8.948, 6.315], [3.563, 6.513, 11.387], [5.025, 8.773, 12.778], [5.923, 6.235, 5.673], [10.247, 4.506, 8.983], [1.723, 9.815, 7.375], [6.281, 4.722, 6.244], [6.855, 5.044, 7.733], [4.933, 3.802, 6.316], [8.547, 2.899, 7.652], [9.44, 5.187, 6.579], [0.447, 2.175, 8.245], [0.943, 2.064, 6.676], [4.836, 10.209, 7.273], [3.665, 3.958, 15.272], [9.684, 2.836, 11.858], [7.557, 7.635, 17.197], [7.138, 9.367, 18.118], [0.55, 6.714, 24.062], [0.545, 9.155, 24.124], [9.299, 2.767, 23.701], [2.296, 6.763, 22.103], [4.045, 6.712, 24.06], [2.297, 1.515, 22.119], [2.296, 8.009, 23.692], [3.593, 4.288, 18.694], [9.455, 6.259, 18.412], [9.296, 9.488, 22.31], [8.472, 0.385, 17.813], [5.798, 2.767, 23.701], [5.749, 0.56, 18.295], [5.884, 1.722, 19.963], [6.059, 8.671, 19.605], [2.095, 6.927, 19.929], [5.793, 6.767, 22.103], [3.057, 7.348, 15.402], [0.549, 5.35, 22.585], [2.296, 4.233, 22.304], [7.547, 9.156, 24.126], [0.547, 3.912, 24.12], [7.496, 0.564, 20.517], [9.296, 8.011, 23.694], [3.003, 0.578, 18.161], [3.786, 7.985, 20.107], [7.47, 6.054, 20.122], [4.184, 2.781, 19.911], [6.826, 3.089, 18.854], [9.429, 7.275, 20.093], [4.047, 10.602, 22.602], [1.914, 3.146, 19.067], [9.299, 6.763, 22.107], [7.642, 5.577, 17.843], [7.548, 10.603, 22.604], [5.798, 4.238, 22.306], [7.548, 1.47, 24.078], [2.297, 2.765, 23.702], [0.547, 10.602, 22.602], [9.3, 4.233, 22.302], [7.55, 5.35, 22.583], [0.55, 1.468, 24.078], [4.045, 9.154, 24.122], [9.35, 0.581, 19.753], [4.048, 1.468, 24.077], [2.134, 5.613, 18.343], [5.13, 8.894, 17.194], [0.652, 8.172, 20.184], [8.883, 4.151, 17.23], [5.798, 9.492, 22.314], [7.55, 3.912, 24.116], [5.797, 1.519, 22.119], [5.796, 8.01, 23.692], [9.005, 9.445, 15.138], [8.076, 2.352, 17.36], [8.72, 8.999, 19.418], [4.046, 5.349, 22.585], [2.296, 9.488, 22.311], [4.139, 10.771, 20.478], [9.298, 1.514, 22.121], [0.473, 5.551, 20.486], [7.545, 6.715, 24.056], [4.809, 5.067, 15.214], [8.51, 7.384, 15.227], [6.62, 2.486, 16.002], [9.592, 2.372, 19.012], [4.046, 3.91, 24.118], [4.092, 9.48, 18.772], [2.457, 1.445, 19.894], [5.542, 6.809, 20.03], [5.464, 5.838, 18.156], [0.57, 5.845, 12.502], [4.204, 2.612, 14.514], [3.965, 5.472, 20.415], [5.315, 7.001, 16.082], [1.622, 8.204, 16.269], [8.778, 6.579, 13.502], [6.643, 8.122, 14.666], [1.061, 0.717, 13.837], [1.002, 10.043, 16.274], [1.436, 8.595, 13.697], [5.181, 0.31, 11.098], [0.083, 7.255, 15.974], [2.536, 2.397, 12.906], [2.339, 8.272, 17.987], [0.732, 0.429, 20.416], [6.5, 3.871, 14.077], [4.785, 1.311, 16.309], [9.588, 1.868, 15.87], [10.189, 0.335, 15.178], [2.314, 6.408, 13.407], [0.152, 4.334, 18.641]]}, "notes_on_the_results": {"known_limit": "Where our DFT code holds a lanthanide's 4f shell in the core, it uses pslibrary's PAW files with an added f projector. That projector was set by agreement with VASP, so a repeat in VASP isn't wholly independent. "}, "run_times": ["melt and quench of 2 cells with the learned potential PET-MAD, 64 runs (166 atoms): 2,020 to 5,031 s each on 4 vCPUs (AMD EPYC, Intel Xeon).", "r²SCAN relaxation in our DFT code, 128 runs (166 atoms): 117 to 952 s each on 16 vCPUs (AMD EPYC, Intel Xeon).", "HSE06 single point in our DFT code, 4 runs (166 atoms): 514 to 1,185 s each on 16 vCPUs (AMD EPYC, Intel Xeon)."]}